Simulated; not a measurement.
{"formula": "Y2RhB6", "space_group": "Pbam", "property": "electric field gradients and quadrupole couplings", "method": {"name": "r²SCAN", "program": "dft", "known_error": "In our tests on 74 crystals, 83 quadrupole couplings of various elements lay typically 10% from the measured ones, and within 25% four times in five, though small ones can be far off."}, "notes": ["The gradients are for atoms at rest. Vzz is the tensor's principal value of largest size. A coupling is the size of eQVzz/h, for the isotope's tabulated quadrupole moment Q (Stone, IAEA, INDC(NDS)-0833, 2021). A site's number counts its element's sites in the structure's order."], "caution": "Some of these results are doubtful; see the notes after them.", "values": {"sites": {"Y1": {"Vzz_1e21_V_per_m2": 1.21, "asymmetry": 0.42}, "Y2": {"Vzz_1e21_V_per_m2": -3.0, "asymmetry": 0.19}, "Rh": {"Vzz_1e21_V_per_m2": -3.21, "asymmetry": 0.29}, "B1": {"Vzz_1e21_V_per_m2": 0.82, "asymmetry": 0.57, "Vzz_axis": "along c", "isotope": "11B", "quadrupole_coupling_size_MHz": 0.809, "highest_NQR_line_MHz": 0.426}, "B2": {"Vzz_1e21_V_per_m2": 1.1, "asymmetry": 0.06, "Vzz_axis": "along c", "isotope": "11B", "quadrupole_coupling_size_MHz": 1.08, "highest_NQR_line_MHz": 0.541}, "B3": {"Vzz_1e21_V_per_m2": 1.04, "asymmetry": 0.13, "Vzz_axis": "at 65° to its shortest bond (to B)", "isotope": "11B", "quadrupole_coupling_size_MHz": 1.02, "highest_NQR_line_MHz": 0.514}, "B4": {"Vzz_1e21_V_per_m2": 1.34, "asymmetry": 0.55, "Vzz_axis": "along c", "isotope": "11B", "quadrupole_coupling_size_MHz": 1.32, "highest_NQR_line_MHz": 0.69}, "B5": {"Vzz_1e21_V_per_m2": 1.0, "asymmetry": 0.87, "Vzz_axis": "along c", "isotope": "11B", "quadrupole_coupling_size_MHz": 0.986, "highest_NQR_line_MHz": 0.551}, "B6": {"Vzz_1e21_V_per_m2": 1.02, "asymmetry": 0.36, "Vzz_axis": "along c", "isotope": "11B", "quadrupole_coupling_size_MHz": 1.0, "highest_NQR_line_MHz": 0.512}}}, "structure": {"cell": {"a": 9.192, "b": 11.514, "c": 3.66}, "sites": [["Y", "4g", 0.0551, 0.1258, 0], ["Y", "4g", 0.176, 0.4132, 0], ["Rh", "4g", 0.1397, 0.6788, 0], ["B", "4h", 0.0162, 0.2873, 0.5], ["B", "4h", 0.053, 0.5669, 0.5], ["B", "4h", 0.115, 0.9686, 0.5], ["B", "4h", 0.1344, 0.8149, 0.5], ["B", "4h", 0.2062, 0.2344, 0.5], ["B", "4h", 0.2482, 0.5799, 0.5]], "relaxed_in": "r²SCAN", "starting_structure": "a calculated one from the Open Quantum Materials Database"}, "ground_state": {"method": "r²SCAN", "program": "dft", "energy_above_hull_meV_per_atom": 29, "magnetic_order": "none"}, "notes_on_the_results": {"notes": ["By Löwdin's projections, B2's p orbital along the axis of Vzz holds 0.81 electrons, and the two across it 0.87 each on average; B3's p orbital along the axis of Vzz holds 0.76 electrons, and the two across it 0.92 each on average; B4's p orbital along the axis of Vzz holds 0.79 electrons, and the two across it 0.88 each on average. These counts move charge from anions to cations, so they compare only between sites with like neighbours, and to about 0.03 electron. In our tests an imbalance of under 0.2 electron followed the gradient poorly.", "At Y1, Y2 and Rh, a coarser mesh of k-points may change the gradient by up to a quarter, or by 0.04 × 10²¹ V/m² where it is small.", "Where the asymmetry is near 1, Vzz's sign and axis say little."]}, "run_times": {"this_property": ["r²SCAN single point with electric field gradients, 2 runs (36 atoms): 7 s (144 k-points) and 14 s (240 k-points) on 16 vCPUs (AMD EPYC).", "r²SCAN single point (36 atoms, 240 k-points): 17 s on 16 vCPUs (AMD EPYC).", "Together these used 10 vCPU-minutes."]}}